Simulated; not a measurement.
{"formula": "AgBi2US6", "space_group": "R3", "property": "refractive index and optical absorption", "method": {"name": "r²SCAN+rVV10 by independent particles, moved to HSE06's gap, without excitons, local fields, phonons or spin–orbit coupling", "program": "dft", "known_error": "We have no test on magnets, and in our tests on 54 other crystals with direct gaps over 1.2 eV, it missed the refractive index measured below the gap by 3% on average."}, "notes": ["In a magnet one shift for all transitions is crude, and those within an ion's own shell, which colour many such crystals, are missing. With Bi and uranium, spin–orbit coupling could lower the edge by anything from almost nothing to about 1.2 eV, and no value from this spectrum is corrected for that. If p, d or f levels of Bi and uranium form a band edge, spin–orbit coupling mixes them, which can brighten a weak or forbidden transition, though not one that parity forbids. r²SCAN+rVV10 misplaces the f levels of uranium, so the transitions from or to them are unreliable.", "Spin–orbit coupling, which is left out, splits a partly filled f shell, and may change the gap and this spectrum markedly.", "The onsets share the error of HSE06's gap. We have no test on such magnets, and in our tests on four magnetic dioxides of actinides HSE06 missed the measured gap by 0.3 eV on average.", "The remaining notes are on the crystal's structure and ground state.", "A partly filled 5f shell has several states in r²SCAN, and a calculation can end in one that is up to 0.1 eV per atom above the lowest, with another gap and another ranking of the magnetic orders.", "The ground state's moments on uranium are the spins alone, without the orbital moments that spin–orbit coupling brings. The real moments on uranium, and their order, may be quite different, or they may vanish.", "r²SCAN puts the filled 5f levels of uranium too high and the empty ones too low, so the real gap may be much wider than r²SCAN's.", "The ground state's two gaps alone don't show whether spin–orbit coupling has inverted the bands.", "With spin–orbit coupling a gap in r²SCAN+rVV10 is usually too narrow, unless the bands are inverted, so it needn't be nearer the real one than the gap without.", "r²SCAN+rVV10 can choose the wrong magnetic order, or give one to a crystal that really has none."], "structure": {"cell": {"a": 6.936, "c": 18.153}, "sites": [["Ag", "3a", 0, 0, 0], ["Bi", "3a", 0, 0, 0.208], ["Bi", "3a", 0, 0, 0.7168], ["U", "3a", 0, 0, 0.5187], ["S", "9b", 0.0076, 0.6287, 0.7762], ["S", "9b", 0.0166, 0.3035, 0.6103]], "relaxed_in": "r²SCAN+rVV10", "starting_structure": "a calculated one from the Alexandria database"}, "values": {"refractive_index_at_long_wavelengths": 2.99, "electronic_permittivity": 8.92, "refractive_index_at_589_nm": 3.4, "refractive_index_at_589_nm_by_polarisation": {"across c": 3.44, "along c": 3.34}, "birefringence_at_long_wavelengths": 0.075, "birefringence_at_589_nm": 0.101, "abbe_number": null, "onset_of_direct_absorption_at_1_per_μm_eV": 2.47, "onset_above_band_gap_eV": 0.29, "onset_of_direct_absorption_at_10_per_μm_eV": 2.64, "direct_absorption_at_589_nm_per_μm": 0, "efficiency_of_an_ideal_solar_cell_0.5_μm_thick_by_direct_absorption_percent": 12.4}, "ground_state": {"method": "r²SCAN+rVV10", "program": "dft", "energy_above_hull_meV_per_atom": 48, "magnetic_order": "antiferromagnetic"}, "notes_on_the_results": {"notes": ["Every transition is moved up by 0.89 eV, which makes the least direct gap 2.31 eV, as in HSE06. The band gap in HSE06 is 2.18 eV, and without phonons nothing is absorbed between the two.", "The transition across r²SCAN+rVV10's least direct gap is forbidden or nearly so: its Kane energy 2|p|²/m is under 0.01 eV. The first transition at that point whose mean Kane energy is 1 eV or more lies 1.61 eV higher.", "Up to 9 eV, the mean ε₂, smoothed by 0.1 eV, has a peak of 15 at 4.6 eV.", "The mean index rises by 0.6778 from 656 to 486 nm, for an Abbe number of 3.6, which doesn't count, since the crystal absorbs at or near those wavelengths.", "Sunlight (AM1.5G) offers 10.9 mA/cm² above the band gap of 2.18 eV, of which a film 500 nm thick on a mirror, with no reflection at its front, absorbs 7.2 by direct transitions. With only the radiative loss of a perfect absorber with that gap, a film's efficiency would be 12.4%."]}, "run_times": {"this_property": ["HSE06 single point with band energies (20 atoms, 16 k-points, bands at 2 k-points, spin-polarised): 4.3 min on 16 vCPUs (AMD EPYC).", "HSE06 single point with band energies (20 atoms, 16 k-points, bands at 2 k-points, spin-polarised): 2.5 min on 32 vCPUs (Intel Xeon).", "PBEsol+U single point, 2 runs (20 atoms, 16 k-points, spin-polarised): 27 s to 5.1 min each on 4 vCPUs (Intel Xeon).", "PBEsol+U search for the lowest filling of the orbitals (20 atoms, 16 k-points, spin-polarised, light settings): 2.5 min on 4 vCPUs (Intel Xeon).", "r²SCAN+rVV10 single point with independent-particle optics, 2 runs (20 atoms, 81 k-points, spin-polarised): 2.4 min (1 k-point for the optics, 54 empty bands) and 26 min (116 empty bands, k·p interpolation between the k-points) on 16 vCPUs (Intel Xeon).", "Together these used 11 vCPU-hours."]}}